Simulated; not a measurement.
{"material": "LaZn4", "space_group": "Cmcm (63)", "method": "Plane-wave PAW DFT in our DFT code, on a perfect, fully ordered crystal, which may really be disordered, or stable only at another pressure or temperature. The main method, r²SCAN, relaxed it at 0 K within its space group, and searched its primitive cell for a lower electronic or magnetic state. Its Fermi surface is in r²SCAN, PBEsol, LAK (the meta-GGA of Lebeda, Aschebrock and Kümmel), HSE06 and r²SCAN with spin–orbit coupling, all from that structure and any moments, with no further search. Spin–orbit coupling is left out unless it's named. The interpolated bands were cut into sheets at a row of energies, for a thermal mean at 295 K, and Chambers's formula was summed over the electrons' semiclassical orbits on them, without magnetic breakdown. Except in any section on phonons, the scattering isn't calculated. Every state is assumed to have either the same mean free path λ or the same relaxation time, whose size then cancels from the weak-field Hall coefficient. In r²SCAN, PBEsol, LAK and r²SCAN with spin–orbit coupling the sheets are the program's coarser ones, since the run with the usual ones failed. The Hall tensors for assumed scattering in r²SCAN, PBEsol, LAK and r²SCAN with spin–orbit coupling, at 295 K, and any bands' parts of them, come instead from further runs, in which our own code summed the weak-field limit of Chambers's formula over the sheets' triangles, with no orbits. Those sheets were cut at the usual accuracy, though in r²SCAN with spin–orbit coupling without the program's optional refinement.", "definitions": "The Hall tensor R is that of E = (R B) × J, and is negative for electrons. Its mean is a third of its trace. The Hall density is 1/|eR|, from that mean, and counts the carriers only for a single round pocket. ρλ is the resistivity times an equal path, and its mean is that of the mean conductivity. The Hall mobility is the size of the mean R over the mean resistivity, so in an anisotropic metal it mixes directions. It's left out where the anisotropy is extreme, or puts it above the mobility for every choice of axes. The ballistic conductance is per area of the named plane. x lies along a, y in the plane of a and b, and z at right angles to both.", "tests": "Our tests, as shares of a Hall tensor's largest component (or of 0.5e-10 m³/C, if that is more), for assumed scattering: in the main method, finer meshes and sheets moved about 4,000 metals' tensors at 0 K by a median 0.3%, about one in 100 by over 10%, and the worst by 56%. Our own sum over the triangles stands in for the orbits where the usual sheets failed, where ρλ differs over tenfold between directions, or where the tensors at 0 and 295 K lie very far apart. In PBEsol, VASP with BoltzTraP2 repeated 131 cells of up to 8 atoms within a median 2.5% for equal paths and 5% for equal times, though a tenth were over about 20% off, and the worst 73%. The finer settings moved the mean transverse magnetoresistance at 100 T nm by a median 0.3% of itself and up to 20%, where it's over 0.001%. HSE06's k-mesh is twice as coarse as the others', and neither it nor the phonons' meshes were tested.", "lab_check": "Our Hall coefficients missed their lab check, which was fixed beforehand for equal paths. In 15 nonmagnetic compounds at room temperature, two of them silicides and none an aluminide, the main method's differed from the measured ones by a median 59%, with one sign wrong, and 5 of 14 elements' signs were wrong too. For equal times the compounds' differed by 57%, with no sign wrong. With the phonons' own scattering they differed by 39%, with no sign wrong, in the 14 that gave a value. Most of the measurements are of films or were read off figures, and three doubtful ones were left out. Other studies of three of our worst misses, which we looked for only afterwards, differ from those used by up to tenfold and lie nearer to ours, so these figures may overstate our errors up to twofold.", "series": ["The La–Zn system: Hall coefficients"], "doubts": ["Some of these results are doubtful; see the notes after them."], "with_the_phonons'_scattering": "Its phonons weren't calculated, so its stability is unchecked too.", "Hall_coefficient_at_295_K_for_assumed_scattering_1e-10_m3_C": {"r²SCAN": {"equal_mean_free_paths": {"field along a": 0.882, "field along b": -1.47, "field along c": -2.44, "mean": -1.01}, "equal_relaxation_times": {"field along a": 2.98, "field along b": -3.11, "field along c": -1.95, "mean": -0.693}}, "PBEsol": {"equal_mean_free_paths": {"field along a": 1.5, "field along b": -1.04, "field along c": -3.3, "mean": -0.946}, "equal_relaxation_times": {"field along a": 3.25, "field along b": -2.17, "field along c": -2.75, "mean": -0.558}}, "LAK": {"equal_mean_free_paths": {"field along a": 1.06, "field along b": -1.16, "field along c": -0.768, "mean": -0.29}, "equal_relaxation_times": {"field along a": 3.11, "field along b": -2.92, "field along c": -0.888, "mean": -0.233}}, "HSE06": {"equal_mean_free_paths": {"field along a": 1.62, "field along b": -1.02, "field along c": -0.706, "mean": -0.032}, "equal_relaxation_times": {"field along a": 3.41, "field along b": -2.22, "field along c": -1.43, "mean": -0.079}}, "r²SCAN with spin–orbit coupling": {"equal_mean_free_paths": {"field along a": 0.992, "field along b": -1.48, "field along c": -2.45, "mean": -0.977}, "equal_relaxation_times": {"field along a": 3.01, "field along b": -3.11, "field along c": -1.96, "mean": -0.685}}}, "its_mean_for_equal_paths": {"sign": "It's within 0.05e-10 m³/C of zero in at least one method, so its sign is unsure.", "range_across_methods_1e-10_m3_C": 0.978, "as_percent_of_their_mean_size": 150.0}, "from_that_mean": {"r²SCAN": {"sign": "as of electrons", "Hall_density_1e22_per_cm3": 6.2, "Hall_density_per_atom": 1.2, "Hall_mobility_for_each_nm_of_path_cm2_V_s": 0.588}, "PBEsol": {"sign": "as of electrons", "Hall_density_1e22_per_cm3": 6.6, "Hall_density_per_atom": 1.28, "Hall_mobility_for_each_nm_of_path_cm2_V_s": 0.58}, "LAK": {"sign": "as of electrons", "Hall_density_1e22_per_cm3": 21.6, "Hall_density_per_atom": 4.17, "Hall_mobility_for_each_nm_of_path_cm2_V_s": 0.166}, "r²SCAN with spin–orbit coupling": {"sign": "as of electrons", "Hall_density_1e22_per_cm3": 6.39, "Hall_density_per_atom": 1.24, "Hall_mobility_for_each_nm_of_path_cm2_V_s": 0.568}}, "by_band_in_r²SCAN_for_equal_paths": {"about": "The bands near the Fermi level, upwards in energy, but for those with next to no part. Two that a screw axis sticks together on a face of the zone count as one.", "bands": [{"percent_of_the_conductivity": 14.1, "part_of_the_mean_Hall_coefficient_1e-10_m3_C": 2.53}, {"percent_of_the_conductivity": 70.3, "part_of_the_mean_Hall_coefficient_1e-10_m3_C": -0.948}, {"percent_of_the_conductivity": 15.6, "part_of_the_mean_Hall_coefficient_1e-10_m3_C": -2.59}]}, "magnetoresistance": {"about": "The rise of the resistivity in a field, in % and to no finer than 0.001, for equal paths. It depends only on the field times the path. A mean is over fields and currents along x, y and z. These values have no lab check.", "transverse_mean": {"r²SCAN": {"100 T nm": 3.0, "1000 T nm": 55.0}, "PBEsol": {"100 T nm": 3.2, "1000 T nm": 57.0}, "LAK": {"100 T nm": 2.7, "1000 T nm": 52.0}, "HSE06": {"100 T nm": 2.7, "1000 T nm": 51.0}, "r²SCAN with spin–orbit coupling": {"100 T nm": 3.3, "1000 T nm": 57.0}}, "longitudinal_mean": {"r²SCAN": {"100 T nm": 1.3, "1000 T nm": 18.0}, "PBEsol": {"100 T nm": 1.4, "1000 T nm": 19.0}, "LAK": {"100 T nm": 1.3, "1000 T nm": 18.0}, "HSE06": {"100 T nm": 1.2, "1000 T nm": 18.0}, "r²SCAN with spin–orbit coupling": {"100 T nm": 1.3, "1000 T nm": 18.0}}, "in_r²SCAN_at_100_T_nm": {"field along x": {"current along x": 1.5, "current along y": 3.8, "current along z": 2.0}, "field along y": {"current along x": 2.6, "current along y": 1.4, "current along z": 1.4}, "field along z": {"current along x": 3.9, "current along y": 4.2, "current along z": 0.97}}}, "Fermi_surface": {"r²SCAN": {"rho_lambda_1e-16_ohm_m2": {"along a": 19.5, "along b": 19.0, "along c": 14.0, "mean": 17.1}, "mean_speed_1e5_m_s": 5.25, "ballistic_conductance_1e15_S_m2": {"(001)": 0.489, "(100)": 0.4, "(010)": 0.395, "(110)": 0.402, "(101)": 0.449, "(011)": 0.475, "(111)": 0.454}}, "PBEsol": {"rho_lambda_1e-16_ohm_m2": {"along a": 18.6, "along b": 18.4, "along c": 13.2, "mean": 16.3}, "mean_speed_1e5_m_s": 4.62, "ballistic_conductance_1e15_S_m2": {"(001)": 0.515, "(100)": 0.42, "(010)": 0.41, "(110)": 0.421, "(101)": 0.473, "(011)": 0.501, "(111)": 0.478}}, "LAK": {"rho_lambda_1e-16_ohm_m2": {"along a": 19.4, "along b": 19.1, "along c": 14.6, "mean": 17.4}, "mean_speed_1e5_m_s": 5.5, "ballistic_conductance_1e15_S_m2": {"(001)": 0.473, "(100)": 0.401, "(010)": 0.391, "(110)": 0.4, "(101)": 0.44, "(011)": 0.462, "(111)": 0.445}}, "HSE06": {"rho_lambda_1e-16_ohm_m2": {"along a": 18.9, "along b": 18.7, "along c": 14.7, "mean": 17.2}, "mean_speed_1e5_m_s": 6.01, "ballistic_conductance_1e15_S_m2": {"(001)": 0.474, "(100)": 0.411, "(010)": 0.401, "(110)": 0.406, "(101)": 0.445, "(011)": 0.464, "(111)": 0.45}}, "r²SCAN with spin–orbit coupling": {"rho_lambda_1e-16_ohm_m2": {"along a": 19.6, "along b": 19.0, "along c": 14.1, "mean": 17.2}, "mean_speed_1e5_m_s": 5.24, "ballistic_conductance_1e15_S_m2": {"(001)": 0.484, "(100)": 0.398, "(010)": 0.393, "(110)": 0.401, "(101)": 0.446, "(011)": 0.473, "(111)": 0.451}}}, "at_0_K": {"Hall_coefficient_1e-10_m3_C": {"r²SCAN": {"equal_mean_free_paths": {"field along a": -0.04, "field along b": -1.12, "field along c": -3.13, "mean": -1.43}, "equal_relaxation_times": {"field along a": 2.78, "field along b": -3.4, "field along c": -1.92, "mean": -0.849}}}, "largest_change_of_a_component_with_finer_meshes_and_sheets_in_r²SCAN": {"equal_mean_free_paths": {"1e-10_m3_C": 0.006, "percent_of_the_largest_component": 0.2}, "equal_relaxation_times": {"1e-10_m3_C": 0.018, "percent_of_the_largest_component": 0.5}}}, "copper_calculated_likewise": {"Hall_coefficient_at_295_K_1e-10_m3_C": {"with_the_phonons'_scattering": {"r²SCAN": -0.399, "PBEsol": -0.389, "RPBE": -0.477}, "equal_mean_free_paths": {"r²SCAN": -0.357, "PBEsol": -0.358, "LAK": -0.35, "HSE06": -0.375}, "equal_relaxation_times": {"r²SCAN": -0.452, "PBEsol": -0.453, "LAK": -0.444, "HSE06": -0.472}}, "transverse_magnetoresistance_at_100_T_nm_percent": {"r²SCAN": 0.027, "PBEsol": 0.027, "LAK": 0.027, "HSE06": 0.028}}, "structure_in_r²SCAN": {"conventional_cell": {"lengths_A": [6.2825, 10.215, 6.0302], "angles_deg": [90.0, 90.0, 90.0]}, "primitive_vectors_A": [[3.1412, -5.1075, 0.0], [3.1412, 5.1075, 0.0], [0.0, 0.0, 6.0302]], "fractional_sites": [["La", 0.7681, 0.2319, 0.25], ["La", 0.2319, 0.7681, 0.75], ["Zn", 0.3507, 0.6493, 0.25], ["Zn", 0.6493, 0.3507, 0.75], ["Zn", 0.1073, 0.8927, 0.25], ["Zn", 0.8927, 0.1073, 0.75], ["Zn", 0.2851, 0.2851, 0.0], ["Zn", 0.7149, 0.7149, 0.5], ["Zn", 0.7149, 0.7149, 0.0], ["Zn", 0.2851, 0.2851, 0.5]]}, "notes_on_the_results": {"doubts": ["In HSE06 the program warned of a possible lower state, with a gap or unpaired spins, though true metals can get that warning too. None was searched for.", "In r²SCAN its bands' parts of the mean Hall coefficient for equal paths nearly cancel, so unequal scattering could change even its sign.", "In r²SCAN and LAK the Hall tensor's terms change sharply with energy, which our row of energies may not resolve, so at 295 K it may be 10% off or more."]}, "run_times": ["r²SCAN relaxation of the crystal, with a search for lower electronic states, in our DFT code (10 atoms): 345 s on 32 vCPUs (Intel Xeon).", "r²SCAN Fermi sheets at 295 K, with their orbits in a magnetic field, in our DFT code, in which at least one calculation stopped for want of memory: 146 s on 16 vCPUs (AMD EPYC).", "r²SCAN Fermi sheets at 295 K, with their orbits in a magnetic field, in our DFT code (10 atoms): 48 s on 16 vCPUs (AMD EPYC).", "r²SCAN Fermi sheets at 0 K, with their orbits in a magnetic field, in our DFT code, 2 runs (10 atoms): 36 to 60 s each on 16 vCPUs (AMD EPYC).", "PBEsol Fermi sheets at 295 K, with their orbits in a magnetic field, in our DFT code, in which at least one calculation stopped for want of memory: 131 s on 16 vCPUs (AMD EPYC).", "PBEsol Fermi sheets at 295 K, with their orbits in a magnetic field, in our DFT code (10 atoms): 93 s on 16 vCPUs (Intel Xeon).", "LAK Fermi sheets at 295 K, with their orbits in a magnetic field, in our DFT code, in which at least one calculation stopped for want of memory: 121 s on 16 vCPUs (AMD EPYC).", "LAK Fermi sheets at 295 K, with their orbits in a magnetic field, in our DFT code (10 atoms): 69 s on 16 vCPUs (AMD EPYC).", "HSE06 Fermi sheets at 295 K, with their orbits in a magnetic field, in our DFT code (10 atoms): 463 s on 16 vCPUs (AMD EPYC 9755).", "r²SCAN with spin–orbit coupling Fermi sheets at 295 K, with their orbits in a magnetic field, in our DFT code, in which at least one calculation stopped for want of memory: 599 s on 16 vCPUs (AMD EPYC).", "r²SCAN with spin–orbit coupling Fermi sheets at 295 K, with their orbits in a magnetic field, in our DFT code (10 atoms): 212 s on 16 vCPUs (Intel Xeon).", "r²SCAN Fermi sheets at 295 K, for the sum over their triangles, in our DFT code (10 atoms): 408 s on 16 vCPUs (Intel Xeon).", "PBEsol Fermi sheets at 295 K, for the sum over their triangles, in our DFT code, 2 runs (10 atoms): 40 to 734 s each on 16 vCPUs (Intel Xeon).", "LAK Fermi sheets at 295 K, for the sum over their triangles, in our DFT code, 2 runs (10 atoms): 68 to 499 s each on 16 vCPUs (AMD EPYC).", "r²SCAN with spin–orbit coupling Fermi sheets at 295 K, for the sum over their triangles, in our DFT code (10 atoms): 278 s on 16 vCPUs (Intel Xeon)."]}